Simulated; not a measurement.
{"formula": "Y4RuIr3", "space_group": "P4/mmm", "property": "Mössbauer parameters", "of": {"nucleus": "99Ru"}, "method": {"name": "r²SCAN", "program": "dft", "known_error": "In our tests its isomer shifts missed 11 measured ones by 0.06 mm/s on average, of a range of 1.9."}, "notes": ["The parameters are for atoms at rest. Velocities are for the γ ray of 89.4 keV. The coupling is eQVzz, for the excited level's tabulated quadrupole moment Q of +231 mb (Stone, IAEA, INDC(NDS)-0833, 2021).", "The isomer shift is against Ru metal, from the density at the nucleus by a straight line that is fitted to the measured shifts of 11 sites. Four of those are complex ions, which we calculated in salts of our own choice. We haven't compared this nucleus's calculated couplings with measured ones.", "Spin–orbit coupling is left out, which can move the gradients at and beside Ir. In our tests it moved some heavy elements' by next to nothing, and Bi's in Bi₂Se₃ by over half."], "caution": "Some of these results are doubtful; see the notes after them.", "values": {"sites": {"Ru": {"isomer_shift_mm_per_s": -0.21, "quadrupole_coupling_mm_per_s": 0.2, "Vzz_1e21_V_per_m2": 2.61, "asymmetry": 0, "Vzz_axis": "along c"}}}, "structure": {"cell": {"a": 3.414, "c": 13.596}, "sites": [["Y", "2g", 0, 0, 0.1229], ["Y", "2g", 0, 0, 0.3741], ["Ru", "1c", 0.5, 0.5, 0], ["Ir", "1d", 0.5, 0.5, 0.5], ["Ir", "2h", 0.5, 0.5, 0.2496]], "relaxed_in": "r²SCAN", "starting_structure": "a calculated one from the Alexandria database"}, "ground_state": {"method": "r²SCAN", "program": "dft", "energy_above_hull_meV_per_atom": 33, "magnetic_order": "none"}, "notes_on_the_results": {"notes": ["At Ru, a coarser mesh of k-points changes the quadrupole coupling by 0.02 mm/s.", "By Löwdin's projections, Ru's d orbitals hold 7.57 electrons, and dxy + dx²−y² − (dxz + dyz)/2 − dz² is +0.05, with z along the axis of Vzz. These counts move charge from anions to cations, so they compare only between sites with like neighbours, and to about 0.03 electron. A positive imbalance makes Vzz more positive, but uneven p orbitals, which aren't counted, often outweigh it.", "The remaining notes are on the crystal's structure and ground state.", "Another structure of this formula, one built by analogy with a form of LiY₄Ir₃, in space group I4/mmm, lies 12 meV per atom below the crystal."]}, "run_times": {"this_property": ["r²SCAN single point with electric field gradients (8 atoms, 2,592 k-points): 17 s on 16 vCPUs (Intel Xeon).", "r²SCAN single point with electric field gradients (8 atoms, 1,176 k-points): 47 s on 4 vCPUs (Intel Xeon).", "r²SCAN single point (8 atoms, 576 k-points): 23 s on 4 vCPUs (AMD EPYC).", "Together these used 9.2 vCPU-minutes."]}}